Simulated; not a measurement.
{"formula": "DyAgSe2", "space_group": "P2_12_12_1", "property": "piezoelectric response", "method": {"name": "r²SCAN, from the Berry phases and stresses of strained cells, the Born charges and the vibrations at Γ, at 0 K", "program": "our DFT code", "known_error": "In our tests of r²SCAN on three crystals like wurtzite, d₃₃ was 2 to 20% from the measured one, and a soft crystal's coefficients, or those whose electrons' and atoms' parts largely cancel, can be much further off; none of those tests used our PAW files with 4f in the core."}, "notes": ["The coefficients are the independent ones of one domain, in Voigt's notation, with x along a and y in the plane of a and b. e is for a held strain, and d for a free crystal. Both change sign in the inverted crystal.", "The remaining notes are on the crystal's structure and ground state.", "A real form can lie above another if it is made at high pressure or temperature. DFT can also misrank two forms, as r²SCAN puts rutile above anatase, and hcp Co above bcc.", "Dy is calculated as trivalent, with its 4f electrons held in the core, so their moment and levels are left out. Its PAW file is pslibrary's, regenerated with an added f projector that was set by agreement with VASP.", "r²SCAN puts Cu's and Ag's filled d levels too high, so such a compound's gap is typically 0.6 to 1.1 eV too narrow, and can close."], "caution": "Some of these results are doubtful; see the notes after them.", "values": {"largest_longitudinal_e_C_per_m2": 0.04, "largest_longitudinal_d_pC_per_N": 0.8, "largest_shear_d_pC_per_N": 4.9, "size_of_hydrostatic_d_pC_per_N": 0.0, "largest_longitudinal_g_mV_m_per_N": 5.7, "largest_thickness_coupling_k2_percent": 0.0, "largest_shear_thickness_coupling_k2_percent": 0.2, "largest_clamped_film_e31f_C_per_m2": 0.11, "largest_harvesting_figure_GPa": 0.08, "e_C_per_m2": {"e14": 0.05, "e25": -0.04, "e36": -0.11}, "d_pC_per_N": {"d14": 1.8, "d25": -1.3, "d36": -4.9}, "elastic_constants_GPa": {"C11": 80.8, "C12": 38.8, "C13": 44.9, "C22": 82.5, "C23": 47.7, "C33": 99.9, "C44": 29.5, "C55": 28.5, "C66": 23.1}}, "structure": {"cell": {"a": 4.233, "b": 6.807, "c": 13.758}, "sites": [["Ag", "4a", 0.0056, 0.2061, 0.3739], ["Dy", "4a", 0.2268, 0.7058, 0.3724], ["Se", "4a", 0.2276, 0.5893, 0.7261], ["Se", "4a", 0.2328, 0.9906, 0.526]], "relaxed_in": "r²SCAN", "starting_structure": "a calculated one from the Materials Project"}, "ground_state": {"method": "r²SCAN", "program": "our DFT code", "energy_above_hull_meV_per_atom": 10, "magnetic_order_without_4f_moments": "none"}, "notes_on_the_results": {"notes": ["The longitudinal e is largest in size along (x, y, z) = (0.58, 0.58, 0.58), at −0.04 C/m². Of that, +0.18 comes from the electrons with the atoms held, and −0.22 from the atoms' shifts, to which the vibration at 125 cm⁻¹ (68% Se and 28% Dy, by kinetic energy) gives −0.21.", "A plate's most nearly longitudinal thickness vibration has a coupling k² of under 0.1%, however the plate is cut. A shear thickness vibration's k² is up to 0.2%, with the normal along (x, y, z) = (0.00, 0.74, 0.68). Its motion is along (x, y, z) = (1.00, 0.00, 0.00), with an e of 0.07 C/m² in size and a stiffness at zero field of 25.6 GPa. The static permittivity along that normal is 16.1.", "In a film that its substrate holds in the plane, the transverse coefficient e₃₁,f, which is the charge on its faces for a stretch in the plane, is up to 0.11 C/m² in size, with the film's normal along c. With that normal, e₃₁,f is −0.11 C/m² for a stretch along (x, y, z) = (0.71, 0.71, 0.00), against +0.11 for one across that. Of the −0.11, +0.12 comes from the electrons with the atoms held, and −0.23 from the atoms' shifts, to which the vibration at 125 cm⁻¹ (68% Se and 28% Dy, by kinetic energy) gives −0.54. The harvesting figure e₃₁,f²/ε is up to 0.08 GPa, with the normal along c, where the film's relative permittivity is 17.5.", "In size, the largest longitudinal d is 0.8 pC/N, along (x, y, z) = (0.58, 0.58, 0.58). The largest voltage coefficient g of a plate with electrodes on its faces, which is d over the free crystal's permittivity, both along its normal, is 5.7 mV m/N, along (x, y, z) = (0.56, 0.60, 0.57). The largest shear coefficient of any cut is 4.9 pC/N in size, with the field along c, and the shear in the plane normal to the field. The crystal isn't polar, so an equal pressure on all sides gives no polarisation.", "The electrons' and the atoms' parts largely cancel, so e and the figures that follow from it are rough.", "The remaining notes are on the crystal's structure and ground state.", "The crystal lies 10 meV per atom above another structure of this formula, one built by analogy with a form of DyAgTe₂, in space group P-42_1m."]}, "run_times": {"this_property": ["Our DFT code, r²SCAN DFPT Γ-point phonons, permittivity and Born charges with their ground state (16 atoms, 48 k-points, 960-point k-mesh for the field's response in a reduced basis): 24 min on 16 vCPUs (Intel Xeon).", "Our DFT code, r²SCAN single point with Berry-phase polarisation (16 atoms, 120 k-points): 90 s on 4 vCPUs (Intel Xeon).", "Our DFT code, r²SCAN single point with Berry-phase polarisation, 6 runs (16 atoms, 120 k-points): 23 to 77 s each on 16 vCPUs, summing to 4.3 min.", "Together these used 7.6 vCPU-hours."]}}